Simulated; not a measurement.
{"material": "amorphous Be₀.₇Ta₀.₃O₁.₄₅ on 4H-SiC", "family": "amorphous insulators on GaN and silicon carbide", "design": {"channel": "4H-SiC", "host": "Be", "guest": "Ta", "share": 0.3, "nitrogen": 0}, "what": "one periodic stack of amorphous Be₀.₇Ta₀.₃O₁.₄₅ and 4H-SiC(0001), with two interfaces", "formula": "Be33Ta14C120H24O80Si120", "method": "Quenched from the melt with the learned potential PET-MAD, and partly relaxed in r²SCAN with the channel's inner planes held. The barriers use this stack's line-up, HSE06 edges for the channel, and dielectric-dependent PBE0 edges for the vibrating glass. The channel is two mirrored halves, whose backs are capped with hydrogen and face each other across a gap.", "check_against_measurements": {"summary": "Barriers for holes were compared with 18 photoemission values from three groups, mostly of simple oxides on GaN. A change of insulator within one group's values was 0.63 eV off, against 1.03 eV for predicting no change, but among the metal oxides alone it was hardly better than predicting no change. Barriers for electrons failed the same check (1.6 eV off, no better than no change), and oxynitrides, the interface's own dipole and the other properties are unchecked.", "properties": {"barrier for holes": {"bar": "missed, with an error in a change of 0.63 eV, where 0.5 was allowed and predicting no change gives 1.03", "least_change_taken_as_resolved": "0.65 eV"}}, "failed": {"barrier for electrons": "an error in a change of 1.63 eV, against a bar of 0.50 and 1.60 for predicting no change"}}, "known_limit": "Against 12 measured cases on GaN and SiC, ten of this method's conduction edges were within about 0.8 eV, as often high as low. MgO's was about 3 eV too low, and that of an oxide of Al and Ti 1.5 eV too high. So a change in the barrier for electrons between insulators was no better than predicting none.", "caveats": ["By our own rule, a cell is partly crystallised if its cations' strongest Bragg peak is over half a perfect crystal's. Glassy ones have 0.15 to 0.4 of it, and some lie between.", "The hybrid's gaps of these glasses can miss those of real films by about 2 eV either way. Silica's is 9.9 eV against a measured 8.9 (Afanas'ev and Stesmans, 2000), and MgO's barriers on GaN are 2.3 eV for holes and 0.1 for electrons, against a measured 1.2 and 2.8 (Supardan and colleagues, 2019)."], "quench_ps": 13.8, "partly_crystallised": false, "strongest_bragg_peak_of_the_cations": 0.168, "barriers_ev": {"electrons": 0.192, "holes": 3.176}, "r2scan_gap_at_one_k_point_ev": 1.924, "largest_force_left_ev_angstrom": 0.08, "structure_from_learned_potential": {"lattice_angstrom": [[9.228, 5.328, 0.0], [-9.228, 5.328, 0.0], [0.0, 0.0, 44.92]], "sites_fractional": [["Si", 0.0005, 0.5021, 0.6097], ["Si", 0.1634, 0.836, 0.6101], ["Si", 0.9974, 0.0003, 0.6096], ["Si", 0.1672, 0.3378, 0.6115], ["Si", 0.3321, 0.6745, 0.6098], ["Si", 0.3379, 0.1659, 0.6122], ["Si", 0.4948, 0.4995, 0.6095], ["Si", 0.6659, 0.841, 0.6099], ["Si", 0.5052, 0.0095, 0.6098], ["Si", 0.6678, 0.338, 0.6112], ["Si", 0.827, 0.6683, 0.6121], ["Si", 0.8357, 0.1733, 0.611], ["C", 0.1648, 0.6699, 0.5959], ["C", 0.3335, 0.0002, 0.5963], ["C", 0.169, 0.1695, 0.598], ["C", 0.331, 0.5043, 0.5965], ["C", 0.4996, 0.8386, 0.5958], ["C", 0.4995, 0.3351, 0.5962], ["C", 0.6626, 0.6694, 0.5969], ["C", 0.8339, 0.0056, 0.596], ["C", 0.6711, 0.1734, 0.5956], ["C", 0.8343, 0.5051, 0.5969], ["C", 0.9959, 0.8329, 0.5962], ["C", 0.0016, 0.3354, 0.5963], ["Si", 0.1662, 0.6674, 0.554], ["Si", 0.3334, 0.0001, 0.5544], ["Si", 0.1675, 0.1674, 0.555], ["Si", 0.3327, 0.5006, 0.5543], ["Si", 0.4998, 0.8342, 0.554], ["Si", 0.4998, 0.3331, 0.5544], ["Si", 0.6661, 0.6671, 0.5545], ["Si", 0.8333, 0.0012, 0.5542], ["Si", 0.6677, 0.168, 0.5541], ["Si", 0.8334, 0.5011, 0.5547], ["Si", 0.9989, 0.8326, 0.5543], ["Si", 1.0, 0.3331, 0.5543], ["C", 0.1667, 0.5, 0.5401], ["C", 0.3333, 0.8333, 0.5401], ["C", 0.1667, 1.0, 0.5401], ["C", 0.3333, 0.3333, 0.5401], ["C", 0.5, 0.6667, 0.5401], ["C", 0.5, 0.1667, 0.5401], ["C", 0.6667, 0.5, 0.5401], ["C", 0.8333, 0.8333, 0.5401], ["C", 0.6667, 1.0, 0.5401], ["C", 0.8333, 0.3333, 0.5401], ["C", 0.0, 0.6667, 0.5401], ["C", 0.0, 0.1667, 0.5401], ["Si", 0.1667, 0.5, 0.498], ["Si", 0.3333, 0.8333, 0.498], ["Si", 0.1667, 1.0, 0.498], ["Si", 0.3333, 0.3333, 0.498], ["Si", 0.5, 0.6667, 0.498], ["Si", 0.5, 0.1667, 0.498], ["Si", 0.6667, 0.5, 0.498], ["Si", 0.8333, 0.8333, 0.498], ["Si", 0.6667, 1.0, 0.498], ["Si", 0.8333, 0.3333, 0.498], ["Si", 0.0, 0.6667, 0.498], ["Si", 0.0, 0.1667, 0.498], ["C", 0.1667, 0.6667, 0.4839], ["C", 0.3333, 0.0, 0.4839], ["C", 0.1667, 0.1667, 0.4839], ["C", 0.3333, 0.5, 0.4839], ["C", 0.5, 0.8333, 0.4839], ["C", 0.5, 0.3333, 0.4839], ["C", 0.6667, 0.6667, 0.4839], ["C", 0.8333, 0.0, 0.4839], ["C", 0.6667, 0.1667, 0.4839], ["C", 0.8333, 0.5, 0.4839], ["C", 0.0, 0.8333, 0.4839], ["C", 0.0, 0.3333, 0.4839], ["Si", 0.1667, 0.6667, 0.4419], ["Si", 0.3333, 0.0, 0.4419], ["Si", 0.1667, 0.1667, 0.4419], ["Si", 0.3333, 0.5, 0.4419], ["Si", 0.5, 0.8333, 0.4419], ["Si", 0.5, 0.3333, 0.4419], ["Si", 0.6667, 0.6667, 0.4419], ["Si", 0.8333, 0.0, 0.4419], ["Si", 0.6667, 0.1667, 0.4419], ["Si", 0.8333, 0.5, 0.4419], ["Si", 0.0, 0.8333, 0.4419], ["Si", 0.0, 0.3333, 0.4419], ["C", 1.0, 0.5, 0.428], ["C", 0.1667, 0.8333, 0.428], ["C", 0.0, 0.0, 0.428], ["C", 0.1667, 0.3333, 0.428], ["C", 0.3333, 0.6667, 0.428], ["C", 0.3333, 0.1667, 0.428], ["C", 0.5, 0.5, 0.428], ["C", 0.6667, 0.8333, 0.428], ["C", 0.5, 1.0, 0.428], ["C", 0.6667, 0.3333, 0.428], ["C", 0.8333, 0.6667, 0.428], ["C", 0.8333, 0.1667, 0.428], ["Si", 1.0, 0.5, 0.3859], ["Si", 0.1667, 0.8333, 0.3859], ["Si", 0.0, 0.0, 0.3859], ["Si", 0.1667, 0.3333, 0.3859], ["Si", 0.3333, 0.6667, 0.3859], ["Si", 0.3333, 0.1667, 0.3859], ["Si", 0.5, 0.5, 0.3859], ["Si", 0.6667, 0.8333, 0.3859], ["Si", 0.5, 1.0, 0.3859], ["Si", 0.6667, 0.3333, 0.3859], ["Si", 0.8333, 0.6667, 0.3859], ["Si", 0.8333, 0.1667, 0.3859], ["C", 0.1667, 0.6667, 0.3718], ["C", 0.3333, 0.0, 0.3718], ["C", 0.1667, 0.1667, 0.3718], ["C", 0.3333, 0.5, 0.3718], ["C", 0.5, 0.8333, 0.3718], ["C", 0.5, 0.3333, 0.3718], ["C", 0.6667, 0.6667, 0.3718], ["C", 0.8333, 0.0, 0.3718], ["C", 0.6667, 0.1667, 0.3718], ["C", 0.8333, 0.5, 0.3718], ["C", 0.0, 0.8333, 0.3718], ["C", 0.0, 0.3333, 0.3718], ["H", 0.1667, 0.6667, 0.348], ["H", 0.3333, 0.0, 0.348], ["H", 0.1667, 0.1667, 0.348], ["H", 0.3333, 0.5, 0.348], ["H", 0.5, 0.8333, 0.348], ["H", 0.5, 0.3333, 0.348], ["H", 0.6667, 0.6667, 0.348], ["H", 0.8333, 0.0, 0.348], ["H", 0.6667, 0.1667, 0.348], ["H", 0.8333, 0.5, 0.348], ["H", 0.0, 0.8333, 0.348], ["H", 0.0, 0.3333, 0.348], ["Si", 0.0011, 0.4992, 0.001], ["Si", 0.1701, 0.8336, 0.0001], ["Si", 0.9979, 0.9966, 0.999], ["Si", 0.1674, 0.3327, 0.0007], ["Si", 0.331, 0.6643, 0.9986], ["Si", 0.3307, 0.164, 0.9994], ["Si", 0.4997, 0.5022, 0.999], ["Si", 0.668, 0.8322, 0.9984], ["Si", 0.5007, 0.0062, 0.0007], ["Si", 0.6682, 0.3367, 0.0005], ["Si", 0.829, 0.6692, 0.9983], ["Si", 0.8362, 0.1704, 0.9995], ["C", 0.1671, 0.6652, 0.014], ["C", 0.3341, 0.0019, 0.0153], ["C", 0.1648, 0.1646, 0.0132], ["C", 0.3333, 0.5004, 0.014], ["C", 0.4996, 0.8341, 0.0117], ["C", 0.4986, 0.3331, 0.0127], ["C", 0.6656, 0.6675, 0.0145], ["C", 0.8326, 0.0009, 0.0128], ["C", 0.6694, 0.17, 0.0141], ["C", 0.8347, 0.5037, 0.0133], ["C", 0.9993, 0.8315, 0.0131], ["C", 0.0009, 0.3331, 0.0148], ["Si", 0.167, 0.6663, 0.056], ["Si", 0.3334, 0.0005, 0.0564], ["Si", 0.1662, 0.1659, 0.0557], ["Si", 0.3336, 0.5005, 0.0558], ["Si", 0.4997, 0.8328, 0.0552], ["Si", 0.4996, 0.3332, 0.0555], ["Si", 0.6666, 0.667, 0.0558], ["Si", 0.8331, 0.9999, 0.0554], ["Si", 0.6672, 0.1673, 0.0561], ["Si", 0.8337, 0.5013, 0.0558], ["Si", 0.9995, 0.8328, 0.0555], ["Si", 0.0001, 0.3331, 0.0564], ["C", 0.1667, 0.5, 0.0699], ["C", 0.3333, 0.8333, 0.0699], ["C", 0.1667, 1.0, 0.0699], ["C", 0.3333, 0.3333, 0.0699], ["C", 0.5, 0.6667, 0.0699], ["C", 0.5, 0.1667, 0.0699], ["C", 0.6667, 0.5, 0.0699], ["C", 0.8333, 0.8333, 0.0699], ["C", 0.6667, 1.0, 0.0699], ["C", 0.8333, 0.3333, 0.0699], ["C", 0.0, 0.6667, 0.0699], ["C", 0.0, 0.1667, 0.0699], ["Si", 0.1667, 0.5, 0.1121], ["Si", 0.3333, 0.8333, 0.1121], ["Si", 0.1667, 1.0, 0.1121], ["Si", 0.3333, 0.3333, 0.1121], ["Si", 0.5, 0.6667, 0.1121], ["Si", 0.5, 0.1667, 0.1121], ["Si", 0.6667, 0.5, 0.1121], ["Si", 0.8333, 0.8333, 0.1121], ["Si", 0.6667, 1.0, 0.1121], ["Si", 0.8333, 0.3333, 0.1121], ["Si", 0.0, 0.6667, 0.1121], ["Si", 0.0, 0.1667, 0.1121], ["C", 0.1667, 0.6667, 0.1261], ["C", 0.3333, 0.0, 0.1261], ["C", 0.1667, 0.1667, 0.1261], ["C", 0.3333, 0.5, 0.1261], ["C", 0.5, 0.8333, 0.1261], ["C", 0.5, 0.3333, 0.1261], ["C", 0.6667, 0.6667, 0.1261], ["C", 0.8333, 0.0, 0.1261], ["C", 0.6667, 0.1667, 0.1261], ["C", 0.8333, 0.5, 0.1261], ["C", 0.0, 0.8333, 0.1261], ["C", 0.0, 0.3333, 0.1261], ["Si", 0.1667, 0.6667, 0.1682], ["Si", 0.3333, 0.0, 0.1682], ["Si", 0.1667, 0.1667, 0.1682], ["Si", 0.3333, 0.5, 0.1682], ["Si", 0.5, 0.8333, 0.1682], ["Si", 0.5, 0.3333, 0.1682], ["Si", 0.6667, 0.6667, 0.1682], ["Si", 0.8333, 0.0, 0.1682], ["Si", 0.6667, 0.1667, 0.1682], ["Si", 0.8333, 0.5, 0.1682], ["Si", 0.0, 0.8333, 0.1682], ["Si", 0.0, 0.3333, 0.1682], ["C", 1.0, 0.5, 0.1821], ["C", 0.1667, 0.8333, 0.1821], ["C", 0.0, 0.0, 0.1821], ["C", 0.1667, 0.3333, 0.1821], ["C", 0.3333, 0.6667, 0.1821], ["C", 0.3333, 0.1667, 0.1821], ["C", 0.5, 0.5, 0.1821], ["C", 0.6667, 0.8333, 0.1821], ["C", 0.5, 1.0, 0.1821], ["C", 0.6667, 0.3333, 0.1821], ["C", 0.8333, 0.6667, 0.1821], ["C", 0.8333, 0.1667, 0.1821], ["Si", 1.0, 0.5, 0.2242], ["Si", 0.1667, 0.8333, 0.2242], ["Si", 0.0, 0.0, 0.2242], ["Si", 0.1667, 0.3333, 0.2242], ["Si", 0.3333, 0.6667, 0.2242], ["Si", 0.3333, 0.1667, 0.2242], ["Si", 0.5, 0.5, 0.2242], ["Si", 0.6667, 0.8333, 0.2242], ["Si", 0.5, 1.0, 0.2242], ["Si", 0.6667, 0.3333, 0.2242], ["Si", 0.8333, 0.6667, 0.2242], ["Si", 0.8333, 0.1667, 0.2242], ["C", 0.1667, 0.6667, 0.2383], ["C", 0.3333, 0.0, 0.2383], ["C", 0.1667, 0.1667, 0.2383], ["C", 0.3333, 0.5, 0.2383], ["C", 0.5, 0.8333, 0.2383], ["C", 0.5, 0.3333, 0.2383], ["C", 0.6667, 0.6667, 0.2383], ["C", 0.8333, 0.0, 0.2383], ["C", 0.6667, 0.1667, 0.2383], ["C", 0.8333, 0.5, 0.2383], ["C", 0.0, 0.8333, 0.2383], ["C", 0.0, 0.3333, 0.2383], ["H", 0.1667, 0.6667, 0.2621], ["H", 0.3333, 0.0, 0.2621], ["H", 0.1667, 0.1667, 0.2621], ["H", 0.3333, 0.5, 0.2621], ["H", 0.5, 0.8333, 0.2621], ["H", 0.5, 0.3333, 0.2621], ["H", 0.6667, 0.6667, 0.2621], ["H", 0.8333, 0.0, 0.2621], ["H", 0.6667, 0.1667, 0.2621], ["H", 0.8333, 0.5, 0.2621], ["H", 0.0, 0.8333, 0.2621], ["H", 0.0, 0.3333, 0.2621], ["Be", 0.124, 0.0865, 0.772], ["O", 0.0396, 0.249, 0.7053], ["Be", 0.8787, 0.3427, 0.8112], ["O", 0.4511, 0.5688, 0.8055], ["O", 0.8226, 0.3578, 0.6946], ["O", 0.8496, 0.5846, 0.7321], ["Be", 0.1377, 0.5523, 0.737], ["Be", 0.1722, 0.3104, 0.9301], ["O", 0.8739, 0.8156, 0.7072], ["O", 0.4944, 0.0302, 0.9647], ["O", 0.84, 0.1914, 0.963], ["O", 0.0686, 0.7389, 0.695], ["O", 0.6433, 0.7656, 0.7469], ["O", 0.9834, 0.9804, 0.9626], ["O", 0.8565, 0.4664, 0.8213], ["Be", 0.3049, 0.8562, 0.9123], ["O", 0.3997, 0.6281, 0.9057], ["O", 0.1187, 0.9867, 0.8706], ["Ta", 0.0228, 0.8823, 0.6772], ["O", 0.5593, 0.7516, 0.8548], ["O", 0.6733, 0.7106, 0.9139], ["Be", 0.0131, 0.6811, 0.726], ["O", 0.5402, 0.0205, 0.7396], ["O", 0.3256, 0.693, 0.646], ["O", 0.9775, 0.7787, 0.9117], ["O", 0.1466, 0.1816, 0.7446], ["O", 0.2416, 0.4877, 0.7529], ["Be", 0.434, 0.0911, 0.6684], ["Ta", 0.6706, 0.4149, 0.8343], ["Be", 0.6341, 0.6461, 0.9493], ["O", 0.5974, 0.038, 0.8632], ["Be", 0.6331, 0.1726, 0.8822], ["O", 0.8655, 0.2264, 0.8356], ["O", 0.6717, 0.3455, 0.6463], ["Ta", 0.867, 0.8533, 0.9307], ["Be", 0.5725, 0.3553, 0.7624], ["O", 0.1143, 0.2009, 0.8585], ["O", 0.1762, 0.3506, 0.6486], ["Be", 0.6768, 0.3435, 0.6801], ["O", 0.4582, 0.8753, 0.9205], ["O", 0.613, 0.6821, 0.6884], ["O", 0.6335, 0.4725, 0.6927], ["Be", 0.1556, 0.4852, 0.9518], ["Ta", 0.4359, 0.5966, 0.7658], ["O", 0.0119, 0.6903, 0.8644], ["O", 0.5336, 0.0371, 0.6457], ["O", 0.6214, 0.2929, 0.8661], ["O", 0.9953, 0.349, 0.7905], ["O", 0.6666, 0.8732, 0.6454], ["O", 0.8019, 0.6682, 0.6483], ["O", 0.007, 0.4832, 0.9641], ["O", 0.8325, 0.0915, 0.753], ["O", 0.6626, 0.9495, 0.8023], ["Be", 0.5506, 0.6993, 0.8921], ["O", 0.3547, 0.1551, 0.6475], ["O", 0.1926, 0.1929, 0.9151], ["O", 0.9854, 0.9792, 0.6456], ["O", 0.6715, 0.8177, 0.9617], ["Ta", 0.1309, 0.6545, 0.8396], ["O", 0.1219, 0.7235, 0.8038], ["O", 0.6927, 0.3541, 0.9635], ["Be", 0.1767, 0.2021, 0.7084], ["O", 0.0108, 0.4889, 0.6458], ["Ta", 0.8227, 0.3376, 0.9388], ["Be", 0.4842, 0.925, 0.7066], ["Ta", 0.3752, 0.1089, 0.7933], ["O", 0.9181, 0.9983, 0.9036], ["O", 0.428, 0.1974, 0.7549], ["Be", 0.6375, 0.579, 0.6645], ["O", 0.5561, 0.503, 0.7518], ["Ta", 0.7061, 0.6402, 0.721], ["O", 0.1679, 0.3451, 0.9645], ["O", 0.6356, 0.9612, 0.6922], ["O", 0.3001, 0.1616, 0.8246], ["O", 0.1509, 0.833, 0.6467], ["O", 0.1822, 0.9705, 0.7767], ["O", 0.321, 0.1417, 0.9631], ["O", 0.3249, 0.7865, 0.847], ["O", 0.0647, 0.1605, 0.7947], ["O", 0.1418, 0.046, 0.6961], ["O", 0.136, 0.4273, 0.9181], ["Be", 0.8271, 0.4119, 0.731], ["O", 0.5245, 0.2116, 0.6961], ["Be", 0.6275, 0.8258, 0.6783], ["Ta", 0.5259, 0.9004, 0.8358], ["O", 0.4506, 0.9991, 0.8073], ["Be", 0.0778, 0.0948, 0.8904], ["Be", 0.235, 0.5746, 0.9036], ["O", 0.681, 0.3193, 0.7463], ["Be", 0.3261, 0.3871, 0.664], ["O", 0.4377, 0.7708, 0.7716], ["Be", 0.1499, 0.7965, 0.7735], ["Be", 0.5475, 0.6279, 0.8341], ["Be", 0.4169, 0.7255, 0.9337], ["Be", 0.0362, 0.8336, 0.8796], ["O", 0.1321, 0.6977, 0.7473], ["O", 0.1373, 0.4769, 0.84], ["O", 0.9749, 0.4083, 0.7395], ["O", 0.3841, 0.7493, 0.708], ["Be", 0.5483, 0.1799, 0.7319], ["O", 0.5068, 0.5148, 0.9632], ["O", 0.6702, 0.1722, 0.9157], ["Ta", 0.0511, 0.274, 0.8279], ["O", 0.5618, 0.3214, 0.8], ["Ta", 0.9869, 0.3597, 0.6788], ["Ta", 0.2496, 0.7396, 0.6803], ["Ta", 0.6345, 0.9369, 0.7604], ["Be", 0.672, 0.0313, 0.6601], ["Be", 0.0139, 0.6444, 0.9044], ["O", 0.8366, 0.1783, 0.6486], ["O", 0.313, 0.0056, 0.9187], ["Be", 0.1892, 0.1088, 0.8493], ["O", 0.3122, 0.6427, 0.9615], ["O", 0.1356, 0.5362, 0.6978], ["Be", 0.471, 0.3254, 0.6965], ["O", 0.8932, 0.482, 0.9107], ["O", 0.1849, 0.6926, 0.9039], ["O", 0.805, 0.6743, 0.962], ["O", 0.1977, 0.8467, 0.965], ["O", 0.4812, 0.4905, 0.6465], ["Be", 0.5509, 0.0271, 0.933], ["Ta", 0.0174, 0.2603, 0.753], ["Be", 0.2727, 0.1228, 0.929], ["O", 0.6458, 0.5688, 0.8425], ["O", 0.3627, 0.9444, 0.688], ["O", 0.3303, 0.3291, 0.695], ["Be", 0.3268, 0.9927, 0.9541]]}, "structure_after_r2scan": {"lattice_angstrom": [[9.228, 5.328, 0.0], [-9.228, 5.328, 0.0], [0.0, 0.0, 44.92]], "sites_fractional": [["Si", 0.0006, 0.5003, 0.6094], ["Si", 0.1637, 0.834, 0.6095], ["Si", 0.9977, 0.9983, 0.6095], ["Si", 0.1671, 0.3353, 0.6111], ["Si", 0.3322, 0.6722, 0.6093], ["Si", 0.3384, 0.1636, 0.6121], ["Si", 0.4949, 0.4972, 0.6094], ["Si", 0.6658, 0.8385, 0.6097], ["Si", 0.5051, 0.0067, 0.6095], ["Si", 0.6682, 0.3359, 0.6108], ["Si", 0.8274, 0.6663, 0.6117], ["Si", 0.8352, 0.1704, 0.6104], ["C", 0.1648, 0.668, 0.5958], ["C", 0.3337, 0.9984, 0.5962], ["C", 0.169, 0.1675, 0.5982], ["C", 0.3312, 0.5024, 0.5966], ["C", 0.4998, 0.8365, 0.5958], ["C", 0.4997, 0.3333, 0.5963], ["C", 0.6625, 0.6675, 0.597], ["C", 0.834, 0.0032, 0.5961], ["C", 0.6705, 0.1711, 0.5956], ["C", 0.8345, 0.5033, 0.5969], ["C", 0.9962, 0.8316, 0.5961], ["C", 0.0013, 0.3336, 0.5963], ["Si", 0.1661, 0.667, 0.5539], ["Si", 0.3335, 0.9998, 0.5542], ["Si", 0.1676, 0.167, 0.5549], ["Si", 0.3327, 0.5002, 0.5542], ["Si", 0.4998, 0.8339, 0.5539], ["Si", 0.4998, 0.3328, 0.5544], ["Si", 0.666, 0.6667, 0.5544], ["Si", 0.8334, 0.0008, 0.5541], ["Si", 0.6676, 0.1677, 0.554], ["Si", 0.8336, 0.5009, 0.5545], ["Si", 0.9989, 0.8322, 0.5542], ["Si", 1.0, 0.3327, 0.5541], ["C", 0.1667, 0.5, 0.5401], ["C", 0.3333, 0.8333, 0.5401], ["C", 0.1667, 1.0, 0.5401], ["C", 0.3333, 0.3333, 0.5401], ["C", 0.5, 0.6667, 0.5401], ["C", 0.5, 0.1667, 0.5401], ["C", 0.6667, 0.5, 0.5401], ["C", 0.8333, 0.8333, 0.5401], ["C", 0.6667, 1.0, 0.5401], ["C", 0.8333, 0.3333, 0.5401], ["C", 0.0, 0.6667, 0.5401], ["C", 0.0, 0.1667, 0.5401], ["Si", 0.1667, 0.5, 0.498], ["Si", 0.3333, 0.8333, 0.498], ["Si", 0.1667, 1.0, 0.498], ["Si", 0.3333, 0.3333, 0.498], ["Si", 0.5, 0.6667, 0.498], ["Si", 0.5, 0.1667, 0.498], ["Si", 0.6667, 0.5, 0.498], ["Si", 0.8333, 0.8333, 0.498], ["Si", 0.6667, 1.0, 0.498], ["Si", 0.8333, 0.3333, 0.498], ["Si", 0.0, 0.6667, 0.498], ["Si", 0.0, 0.1667, 0.498], ["C", 0.1667, 0.6667, 0.4839], ["C", 0.3333, 0.0, 0.4839], ["C", 0.1667, 0.1667, 0.4839], ["C", 0.3333, 0.5, 0.4839], ["C", 0.5, 0.8333, 0.4839], ["C", 0.5, 0.3333, 0.4839], ["C", 0.6667, 0.6667, 0.4839], ["C", 0.8333, 0.0, 0.4839], ["C", 0.6667, 0.1667, 0.4839], ["C", 0.8333, 0.5, 0.4839], ["C", 0.0, 0.8333, 0.4839], ["C", 0.0, 0.3333, 0.4839], ["Si", 0.1667, 0.6667, 0.4419], ["Si", 0.3333, 0.0, 0.4419], ["Si", 0.1667, 0.1667, 0.4419], ["Si", 0.3333, 0.5, 0.4419], ["Si", 0.5, 0.8333, 0.4419], ["Si", 0.5, 0.3333, 0.4419], ["Si", 0.6667, 0.6667, 0.4419], ["Si", 0.8333, 0.0, 0.4419], ["Si", 0.6667, 0.1667, 0.4419], ["Si", 0.8333, 0.5, 0.4419], ["Si", 0.0, 0.8333, 0.4419], ["Si", 0.0, 0.3333, 0.4419], ["C", 1.0, 0.5, 0.428], ["C", 0.1667, 0.8333, 0.428], ["C", 0.0, 0.0, 0.428], ["C", 0.1667, 0.3333, 0.428], ["C", 0.3333, 0.6667, 0.428], ["C", 0.3333, 0.1667, 0.428], ["C", 0.5, 0.5, 0.428], ["C", 0.6667, 0.8333, 0.428], ["C", 0.5, 1.0, 0.428], ["C", 0.6667, 0.3333, 0.428], ["C", 0.8333, 0.6667, 0.428], ["C", 0.8333, 0.1667, 0.428], ["Si", 1.0, 0.5, 0.3859], ["Si", 0.1667, 0.8333, 0.3859], ["Si", 0.0, 0.0, 0.3859], ["Si", 0.1667, 0.3333, 0.3859], ["Si", 0.3333, 0.6667, 0.3859], ["Si", 0.3333, 0.1667, 0.3859], ["Si", 0.5, 0.5, 0.3859], ["Si", 0.6667, 0.8333, 0.3859], ["Si", 0.5, 1.0, 0.3859], ["Si", 0.6667, 0.3333, 0.3859], ["Si", 0.8333, 0.6667, 0.3859], ["Si", 0.8333, 0.1667, 0.3859], ["C", 0.1667, 0.6667, 0.3718], ["C", 0.3333, 0.0, 0.3718], ["C", 0.1667, 0.1667, 0.3718], ["C", 0.3333, 0.5, 0.3718], ["C", 0.5, 0.8333, 0.3718], ["C", 0.5, 0.3333, 0.3718], ["C", 0.6667, 0.6667, 0.3718], ["C", 0.8333, 0.0, 0.3718], ["C", 0.6667, 0.1667, 0.3718], ["C", 0.8333, 0.5, 0.3718], ["C", 0.0, 0.8333, 0.3718], ["C", 0.0, 0.3333, 0.3718], ["H", 0.1667, 0.6667, 0.348], ["H", 0.3333, 0.0, 0.348], ["H", 0.1667, 0.1667, 0.348], ["H", 0.3333, 0.5, 0.348], ["H", 0.5, 0.8333, 0.348], ["H", 0.5, 0.3333, 0.348], ["H", 0.6667, 0.6667, 0.348], ["H", 0.8333, 0.0, 0.348], ["H", 0.6667, 0.1667, 0.348], ["H", 0.8333, 0.5, 0.348], ["H", 0.0, 0.8333, 0.348], ["H", 0.0, 0.3333, 0.348], ["Si", 0.0004, 0.4969, 0.0012], ["Si", 0.1695, 0.8318, 0.0003], ["Si", 0.9973, 0.9944, 0.999], ["Si", 0.167, 0.3307, 0.0009], ["Si", 0.3298, 0.6617, 0.9989], ["Si", 0.3305, 0.1627, 0.9997], ["Si", 0.4993, 0.5003, 0.9992], ["Si", 0.6672, 0.8303, 0.9987], ["Si", 0.5003, 0.0039, 0.001], ["Si", 0.6675, 0.334, 0.0008], ["Si", 0.8291, 0.667, 0.9988], ["Si", 0.8357, 0.1682, 0.0001], ["C", 0.1661, 0.6636, 0.014], ["C", 0.3337, 0.0002, 0.0153], ["C", 0.1642, 0.1627, 0.0131], ["C", 0.333, 0.4985, 0.0141], ["C", 0.499, 0.8322, 0.0117], ["C", 0.4986, 0.3316, 0.0127], ["C", 0.6653, 0.6657, 0.0145], ["C", 0.8324, 0.999, 0.0128], ["C", 0.6689, 0.1679, 0.0142], ["C", 0.834, 0.5015, 0.0132], ["C", 0.9994, 0.8301, 0.0132], ["C", 0.0008, 0.3314, 0.0149], ["Si", 0.1666, 0.6659, 0.056], ["Si", 0.3333, 0.0003, 0.0564], ["Si", 0.1659, 0.1655, 0.0557], ["Si", 0.3335, 0.5001, 0.0559], ["Si", 0.4995, 0.8324, 0.0552], ["Si", 0.4996, 0.3329, 0.0556], ["Si", 0.6665, 0.6667, 0.0559], ["Si", 0.8331, 0.9996, 0.0555], ["Si", 0.6671, 0.167, 0.0562], ["Si", 0.8336, 0.5009, 0.0558], ["Si", 0.9995, 0.8325, 0.0555], ["Si", 0.0001, 0.3328, 0.0564], ["C", 0.1667, 0.5, 0.0699], ["C", 0.3333, 0.8333, 0.0699], ["C", 0.1667, 1.0, 0.0699], ["C", 0.3333, 0.3333, 0.0699], ["C", 0.5, 0.6667, 0.0699], ["C", 0.5, 0.1667, 0.0699], ["C", 0.6667, 0.5, 0.0699], ["C", 0.8333, 0.8333, 0.0699], ["C", 0.6667, 1.0, 0.0699], ["C", 0.8333, 0.3333, 0.0699], ["C", 0.0, 0.6667, 0.0699], ["C", 0.0, 0.1667, 0.0699], ["Si", 0.1667, 0.5, 0.1121], ["Si", 0.3333, 0.8333, 0.1121], ["Si", 0.1667, 1.0, 0.1121], ["Si", 0.3333, 0.3333, 0.1121], ["Si", 0.5, 0.6667, 0.1121], ["Si", 0.5, 0.1667, 0.1121], ["Si", 0.6667, 0.5, 0.1121], ["Si", 0.8333, 0.8333, 0.1121], ["Si", 0.6667, 1.0, 0.1121], ["Si", 0.8333, 0.3333, 0.1121], ["Si", 0.0, 0.6667, 0.1121], ["Si", 0.0, 0.1667, 0.1121], ["C", 0.1667, 0.6667, 0.1261], ["C", 0.3333, 0.0, 0.1261], ["C", 0.1667, 0.1667, 0.1261], ["C", 0.3333, 0.5, 0.1261], ["C", 0.5, 0.8333, 0.1261], ["C", 0.5, 0.3333, 0.1261], ["C", 0.6667, 0.6667, 0.1261], ["C", 0.8333, 0.0, 0.1261], ["C", 0.6667, 0.1667, 0.1261], ["C", 0.8333, 0.5, 0.1261], ["C", 0.0, 0.8333, 0.1261], ["C", 0.0, 0.3333, 0.1261], ["Si", 0.1667, 0.6667, 0.1682], ["Si", 0.3333, 0.0, 0.1682], ["Si", 0.1667, 0.1667, 0.1682], ["Si", 0.3333, 0.5, 0.1682], ["Si", 0.5, 0.8333, 0.1682], ["Si", 0.5, 0.3333, 0.1682], ["Si", 0.6667, 0.6667, 0.1682], ["Si", 0.8333, 0.0, 0.1682], ["Si", 0.6667, 0.1667, 0.1682], ["Si", 0.8333, 0.5, 0.1682], ["Si", 0.0, 0.8333, 0.1682], ["Si", 0.0, 0.3333, 0.1682], ["C", 1.0, 0.5, 0.1821], ["C", 0.1667, 0.8333, 0.1821], ["C", 0.0, 0.0, 0.1821], ["C", 0.1667, 0.3333, 0.1821], ["C", 0.3333, 0.6667, 0.1821], ["C", 0.3333, 0.1667, 0.1821], ["C", 0.5, 0.5, 0.1821], ["C", 0.6667, 0.8333, 0.1821], ["C", 0.5, 1.0, 0.1821], ["C", 0.6667, 0.3333, 0.1821], ["C", 0.8333, 0.6667, 0.1821], ["C", 0.8333, 0.1667, 0.1821], ["Si", 1.0, 0.5, 0.2242], ["Si", 0.1667, 0.8333, 0.2242], ["Si", 0.0, 0.0, 0.2242], ["Si", 0.1667, 0.3333, 0.2242], ["Si", 0.3333, 0.6667, 0.2242], ["Si", 0.3333, 0.1667, 0.2242], ["Si", 0.5, 0.5, 0.2242], ["Si", 0.6667, 0.8333, 0.2242], ["Si", 0.5, 1.0, 0.2242], ["Si", 0.6667, 0.3333, 0.2242], ["Si", 0.8333, 0.6667, 0.2242], ["Si", 0.8333, 0.1667, 0.2242], ["C", 0.1667, 0.6667, 0.2383], ["C", 0.3333, 0.0, 0.2383], ["C", 0.1667, 0.1667, 0.2383], ["C", 0.3333, 0.5, 0.2383], ["C", 0.5, 0.8333, 0.2383], ["C", 0.5, 0.3333, 0.2383], ["C", 0.6667, 0.6667, 0.2383], ["C", 0.8333, 0.0, 0.2383], ["C", 0.6667, 0.1667, 0.2383], ["C", 0.8333, 0.5, 0.2383], ["C", 0.0, 0.8333, 0.2383], ["C", 0.0, 0.3333, 0.2383], ["H", 0.1667, 0.6667, 0.2621], ["H", 0.3333, 0.0, 0.2621], ["H", 0.1667, 0.1667, 0.2621], ["H", 0.3333, 0.5, 0.2621], ["H", 0.5, 0.8333, 0.2621], ["H", 0.5, 0.3333, 0.2621], ["H", 0.6667, 0.6667, 0.2621], ["H", 0.8333, 0.0, 0.2621], ["H", 0.6667, 0.1667, 0.2621], ["H", 0.8333, 0.5, 0.2621], ["H", 0.0, 0.8333, 0.2621], ["H", 0.0, 0.3333, 0.2621], ["Be", 0.1247, 0.0754, 0.7704], ["O", 0.0376, 0.2402, 0.7047], ["Be", 0.8763, 0.3259, 0.8109], ["O", 0.4516, 0.5561, 0.805], ["O", 0.8242, 0.3498, 0.6942], ["O", 0.8501, 0.5727, 0.7319], ["Be", 0.1379, 0.5409, 0.7356], ["Be", 0.1716, 0.3057, 0.9305], ["O", 0.8762, 0.8059, 0.7077], ["O", 0.4944, 0.0282, 0.965], ["O", 0.8388, 0.1872, 0.9634], ["O", 0.0646, 0.7268, 0.6937], ["O", 0.6432, 0.7524, 0.7469], ["O", 0.9831, 0.9757, 0.9625], ["O", 0.8666, 0.4568, 0.823], ["Be", 0.3052, 0.8522, 0.9138], ["O", 0.3981, 0.6215, 0.9059], ["O", 0.1263, 0.9802, 0.8713], ["Ta", 0.0222, 0.8742, 0.676], ["O", 0.5549, 0.7336, 0.8547], ["O", 0.673, 0.7052, 0.9141], ["Be", 0.0122, 0.6699, 0.7248], ["O", 0.5364, 0.009, 0.7397], ["O", 0.3264, 0.6878, 0.6459], ["O", 0.9794, 0.77, 0.9117], ["O", 0.1467, 0.1717, 0.7435], ["O", 0.2399, 0.4747, 0.7526], ["Be", 0.4331, 0.0819, 0.6677], ["Ta", 0.6748, 0.4012, 0.8346], ["Be", 0.635, 0.6459, 0.9501], ["O", 0.5817, 0.0134, 0.8632], ["Be", 0.6273, 0.152, 0.882], ["O", 0.86, 0.2076, 0.8347], ["O", 0.6735, 0.3412, 0.6461], ["Ta", 0.8679, 0.8463, 0.9308], ["Be", 0.5747, 0.3447, 0.7618], ["O", 0.1131, 0.1873, 0.8581], ["O", 0.1749, 0.3469, 0.6485], ["Be", 0.6795, 0.3358, 0.6795], ["O", 0.4579, 0.8688, 0.9215], ["O", 0.6151, 0.6763, 0.6884], ["O", 0.6344, 0.4647, 0.692], ["Be", 0.1536, 0.4799, 0.952], ["Ta", 0.4355, 0.5822, 0.7651], ["O", 0.0188, 0.6896, 0.8621], ["O", 0.5327, 0.0306, 0.6458], ["O", 0.6201, 0.274, 0.8652], ["O", 0.9898, 0.332, 0.7897], ["O", 0.6668, 0.8693, 0.6455], ["O", 0.8034, 0.666, 0.6483], ["O", 0.0051, 0.479, 0.9641], ["O", 0.83, 0.0796, 0.753], ["O", 0.6561, 0.9327, 0.8019], ["Be", 0.5487, 0.689, 0.8922], ["O", 0.3561, 0.1507, 0.6476], ["O", 0.1949, 0.1901, 0.9151], ["O", 0.9852, 0.9763, 0.6457], ["O", 0.6711, 0.8146, 0.9619], ["Ta", 0.1138, 0.6324, 0.8361], ["O", 0.1128, 0.7125, 0.8012], ["O", 0.6917, 0.3476, 0.9635], ["Be", 0.1772, 0.1925, 0.7075], ["O", 0.0113, 0.4868, 0.6458], ["Ta", 0.8198, 0.3289, 0.939], ["Be", 0.4816, 0.9141, 0.7062], ["Ta", 0.3757, 0.0971, 0.7927], ["O", 0.9217, 0.9901, 0.9032], ["O", 0.4293, 0.1895, 0.7546], ["Be", 0.6386, 0.5742, 0.6639], ["O", 0.5598, 0.4914, 0.7518], ["Ta", 0.7084, 0.6314, 0.7204], ["O", 0.1666, 0.3409, 0.9646], ["O", 0.6361, 0.9547, 0.6925], ["O", 0.3027, 0.1517, 0.8241], ["O", 0.151, 0.8291, 0.6464], ["O", 0.183, 0.9614, 0.7754], ["O", 0.3214, 0.1401, 0.9634], ["O", 0.313, 0.7575, 0.8436], ["O", 0.0665, 0.1469, 0.7939], ["O", 0.1414, 0.0358, 0.6957], ["O", 0.1343, 0.4219, 0.9182], ["Be", 0.8282, 0.4014, 0.7305], ["O", 0.5257, 0.2036, 0.6957], ["Be", 0.6287, 0.8197, 0.6781], ["Ta", 0.5159, 0.8781, 0.835], ["O", 0.4426, 0.9804, 0.8066], ["Be", 0.0816, 0.0873, 0.8905], ["Be", 0.2336, 0.5701, 0.9039], ["O", 0.6824, 0.307, 0.746], ["Be", 0.3257, 0.3842, 0.6638], ["O", 0.4359, 0.7562, 0.7704], ["Be", 0.151, 0.7892, 0.7712], ["Be", 0.5452, 0.6113, 0.8339], ["Be", 0.4156, 0.7184, 0.9342], ["Be", 0.0435, 0.8257, 0.8798], ["O", 0.1346, 0.6892, 0.7454], ["O", 0.1306, 0.458, 0.8385], ["O", 0.9753, 0.3997, 0.7395], ["O", 0.3842, 0.7398, 0.7075], ["Be", 0.548, 0.1699, 0.7312], ["O", 0.5074, 0.5134, 0.9634], ["O", 0.67, 0.1609, 0.9153], ["Ta", 0.0472, 0.2564, 0.827], ["O", 0.5691, 0.3058, 0.8003], ["Ta", 0.9867, 0.351, 0.677], ["Ta", 0.2479, 0.7309, 0.6799], ["Ta", 0.631, 0.9235, 0.7596], ["Be", 0.6702, 0.0227, 0.6598], ["Be", 0.0164, 0.638, 0.9091], ["O", 0.8372, 0.1739, 0.6484], ["O", 0.3155, 0.0033, 0.9194], ["Be", 0.192, 0.0989, 0.849], ["O", 0.3093, 0.6372, 0.9618], ["O", 0.1359, 0.5259, 0.6974], ["Be", 0.4711, 0.3167, 0.6948], ["O", 0.8925, 0.4768, 0.9113], ["O", 0.1845, 0.689, 0.9061], ["O", 0.8063, 0.6717, 0.9622], ["O", 0.1973, 0.8447, 0.9651], ["O", 0.4812, 0.4866, 0.6466], ["Be", 0.5521, 0.0203, 0.9338], ["Ta", 0.0151, 0.2484, 0.7518], ["Be", 0.2758, 0.1211, 0.9293], ["O", 0.6401, 0.5484, 0.8428], ["O", 0.3611, 0.9357, 0.6882], ["O", 0.3304, 0.3213, 0.6944], ["Be", 0.3275, 0.9916, 0.9549]]}, "definitions": "The barrier for holes is the channel's valence edge less the insulator's, and that for electrons is the insulator's conduction edge less the channel's. By our own rule, the glass's valence edge passes over one filled level for every 20 anions, which in oxides usually puts it 0.2 to 0.7 eV under the highest, and with nitrogen can put it further. Its conduction edge passes over up to as many empty levels that are spread over fewer than ten atoms.", "run_times": ["r²SCAN and HSE06 on the channel's crystal (8 atoms): 8 s on 16 vCPUs (Intel Xeon).", "melt, quench and vibrations of the glass with PET-MAD, 6 runs (130 atoms): 1,464 to 1,588 s each on 4 vCPUs (Intel Xeon).", "r²SCAN relaxation of the glass in the DFT code, 6 runs (130 atoms): 190 to 604 s each on 16 vCPUs (AMD EPYC, Intel Xeon).", "levels of the glass in the DFT code, once with HSE06 and twice with dielectric-dependent PBE0, 6 runs (130 atoms): 199 to 455 s each on 16 vCPUs (AMD EPYC, Intel Xeon).", "melt and quench of the insulator on the channel with PET-MAD, 10 runs (295 atoms): 1,295 to 3,525 s each on 16 vCPUs (AMD EPYC, Intel Xeon).", "r²SCAN relaxation of the stack in the DFT code, 10 runs (391 atoms): 182 to 538 s each on 16 vCPUs (AMD EPYC, Intel Xeon)."]}